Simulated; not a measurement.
{"material": "Pm-3m NdHg(100) on Cmcm CsCuO(110)", "family": "metals on semiconductors and insulators", "design": {"substrate": "CsCuO", "film": "NdHg", "fit": 1}, "method": "One abrupt interface between two stoichiometric slabs in vacuum, at 0 K, with the film strained to the substrate. Indices are on the axes of each space group's standard setting. Each crystal was relaxed beforehand in r²SCAN+rVV10 in VASP. The learned potential PET-MAD ranked its faces and endings, and with D3 chose the arrangement, and but for magnetic metals and some other magnets set the film's thinning and inner displacements and each slab's far face, which DFT holds as they are. r²SCAN+rVV10 in our DFT code (PAW, 480 eV, dipole correction) relaxed up to 6 Å on each side of the interface, and the same atoms of each slab alone, for up to three pairs of endings. The values are those of the pair with the highest work of separation less the cost of its two cuts, which is the potential's less what the bare slabs gain in DFT. Band edges are those of the unstrained bulk crystals in HSE06, plus any spin–orbit shift from r²SCAN in VASP, lined up by the atoms' potentials in each slab's middle, and followed to the interface along any field there.", "check_against_measurements": {"summary": "The barriers were compared with published measurements on 249 pairs, whatever face was measured and with a pair's two barriers related by its measured gap, and were 0.45 eV off for electrons and 0.53 for holes (root mean square), with the largest misses on wide gaps. Their differences between two substrates under one metal beat predicting none, though for electrons only narrowly without the gaps of over 5 eV, but those between two metals on one substrate didn't: they were 0.44 eV off against 0.38, though 70% of those measured at 0.2 eV or more had the right sign. The works were compared with those of 62 pairs, mostly from liquid drops on ceramics or glass and then raised by 28% (the median by which the solid metals' calculated surface energies exceed their liquids' measured surface tensions), and were 0.76 J/m² too high on average, most of all on nitrides, SiC and diamond, and their differences were worse than predicting none (1.04 against 0.54 J/m²). The dipole is unchecked. Where two metals' barriers were calculated to differ by 0.65 eV or more, the measured difference was typically a third of that, so a ranking of metals is the calculation's, and may not hold in real contacts. The 25 electron barriers that were calculated at 0.6 eV or less, with 1.5 eV or more for holes, were 0.5 eV too low on average. About a fifth of the library was added after this comparison: most of its magnets, ordered alloys and semimetals, every crystal of over 24 atoms, and those with Pr, Nd or a noble gas. Eleven electron barriers with those metals, seven of them Cr's, were then 0.77 eV off, or 0.43 without Cr on BN, which was 2.2 eV too low. Three more were stopped unfinished.", "properties": {"electron barrier": {"bar": "missed, with an error in a change of substrate of 0.63 eV, against a bar of 0.40 and 1.31 for predicting no change", "least_change_taken_as_resolved": "0.65 eV"}, "hole barrier": {"bar": "missed, with an error in a change of substrate of 0.80 eV, against a bar of 0.40 and 1.71 for predicting no change", "least_change_taken_as_resolved": "0.8 eV"}}, "failed": {"a barrier's change between two metals on one substrate": "an error of 0.44 eV, against a bar of 0.40 and 0.38 for predicting no change", "work of separation": "an error in a change of 1.04 J/m², against a bar of 0.45 and 0.54 for predicting no change"}}, "known_limit": "Against measurements of liquid metals on crystals with a gap, this method's works of separation did worse than predicting no change. They are those of ideal, clean faces, and can be many times the measured ones, above all on diamond, SiC and nitrides.", "warnings": ["The 4f electrons of Nd are held in the core, as for a trivalent atom, by pslibrary's PAW files with an added f projector that was set by agreement with VASP.", "Nothing tests how far the two crystals would react in time, or whether this interface could be grown. Other faces, endings or oxygen contents can give very different values."], "caution": "Some of these results are doubtful; see the notes after them.", "substrate": {"formula": "CsCuO", "space_group": "Cmcm", "lattice_lengths_A": [6.007, 10.218, 4.916], "face": "(110)", "cells_in_the_ending": 1, "outer_planes_before_relaxing": "Cs, O at 1.0 Å, Cu₂ at 1.7 Å, O at 2.3 Å", "on_the_relaxed_bare_face": "each element's outermost atom lies at a depth of 0.0 Å for Cs, 1.0 Å for O and 1.6 Å for Cu", "hse06_gap_eV": 2.19, "r2scan_rvv10_gap_without_spin_orbit_coupling_eV": 1.18, "spin_orbit_coupling_included": true, "bare_ionisation_energy_eV": 2.43, "bare_electron_affinity_eV": 0.24}, "film": {"formula": "NdHg", "space_group": "Pm-3m", "lattice_lengths_A": [3.8, 3.8, 3.8], "face": "(100)", "cells_in_the_ending": 1, "outer_planes_before_relaxing": "Nd, Hg at 1.9 Å", "on_the_relaxed_bare_face": "each element's outermost atom lies at a depth of 0.0 Å for Nd and 1.6 Å for Hg", "note": "The lattice lengths are the unstrained crystal's, and the bare levels the strained film's.", "bare_work_function_eV": 3.17}, "fit": "8 cells of NdHg(100) on 4 of CsCuO(110), with [001] along [1-12], in 116.5 Å² and 184 atoms; the film is strained by +3.9% and −2.9% in the plane and −0.5% along its normal", "values": {"electron_barrier_eV": 0.29, "hole_barrier_eV": 1.9, "work_of_separation_J_per_m2": 0.78, "shortest_distance_across_A": 2.26, "interface_dipole_eV": 2.63}, "standard_errors": {"electron_barrier_eV": 0.2, "hole_barrier_eV": 0.2, "interface_dipole_eV": 0.2}, "definitions": {"electron_barrier_eV": "The substrate's conduction edge less the Fermi level.", "hole_barrier_eV": "The Fermi level less the substrate's valence edge.", "work_of_separation_J_per_m2": "The energy to part the interface into two relaxed slabs, with the film still strained.", "shortest_distance_across_A": "The shortest distance between an atom of the substrate and one of the film.", "interface_dipole_eV": "How far joining raises the film's levels against the substrate's, from where a common vacuum level puts them.", "standard_errors": "Rough allowances for tied endings, a field in a slab, charge in r²SCAN's bands or a semimetal's gap on the k-mesh. They aren't statistical, and leave out the method's own error."}, "search": ["the learned potential PET-MAD, with D3's dispersion, relaxed 32 placings of 2 pairs of endings, and has a work of separation of 0.81 J/m² for this one", "CsCuO ends, before relaxing and in one cell of its face, in Cs, O at 1.0 Å, Cu₂ at 1.7 Å, O at 2.3 Å", "NdHg ends, before relaxing and in one cell of its face, in Nd, Hg at 1.9 Å", "the potential has no spin, and was given La in place of Nd"], "other_endings": ["in the same DFT with NdHg ending in Hg, Nd at 1.9 Å, which ranks 0.47 J/m² behind: electron barrier 1.52 eV, hole barrier 0.66 eV, dipole +2.44 eV and work of separation 0.36 J/m², with a bare work function of 4.21 eV for NdHg and Hg–Cs nearest across (its joined cell's furthest atom, of Hg, moved 0.29 Å; less sure, for charge in r²SCAN's own bands)"], "bonding": "shortest distance across 2.26 Å (Nd–O, the film's atom first); contacts within 1.17 times their covalent radii and 0.7 Å of both atoms' shortest: Nd–O 4.3 per nm² at 2.26–2.43 Å, Nd–Cu 3.4 per nm² at 2.93–3.02 Å, Nd–Cs 2.6 per nm² at 3.36–3.48 Å", "structure": {"cell_A": [[4.916, 5.926, 0.0], [-9.832, 11.852, 0.0], [0.0, 0.0, 53.76]], "symbols": "Cs O Cu Cu O Cs Cs O Cu Cu O Cs Cs O Cu Cu O Cs Cs O Cu Cu O Cs Cs O Cu Cu O Cs Cs O Cu Cu O Cs Cs O Cu Cu O Cs Cs O Cu Cu O Cs Cs O Cu Cu O Cs Cs O Cu Cu O Cs Cs O Cu Cu O Cs Cs O Cu Cu O Cs Cs O Cu Cu O Cs Cs O Cu Cu O Cs Cs O Cu Cu O Cs Cs O Cu Cu O Cs Cs O Cu Cu O Cs Cs O Cu Cu O Cs Cs O Cu Cu O Cs Cs O Cu Cu O Cs Hg Nd Hg Nd Hg Nd Hg Nd Hg Nd Hg Nd Hg Nd Hg Nd Hg Nd Hg Nd Hg Nd Hg Nd Hg Nd Hg Nd Hg Nd Hg Nd Hg Nd Hg Nd Hg Nd Hg Nd Hg Nd Hg Nd Hg Nd Hg Nd Hg Nd Hg Nd Hg Nd Hg Nd Hg Nd Hg Nd Hg Nd Hg Nd", "substrate_atoms": 120, "positions_from_the_learned_potential_A": [[-3.68, 9.37, 6.93], [-1.24, 10.94, 7.93], [-4.93, 6.2, 8.53], [-2.46, 6.21, 8.53], [-3.7, 7.4, 9.15], [-1.23, 9.0, 10.21], [-3.69, 6.31, 12.07], [-1.23, 7.97, 13.05], [-4.92, 9.13, 13.73], [-2.46, 9.13, 13.73], [-3.69, 10.29, 14.41], [-1.23, 6.03, 15.38], [-3.69, 9.19, 17.25], [-1.23, 10.86, 18.22], [-4.92, 6.09, 18.9], [-2.46, 6.09, 18.9], [-3.69, 7.25, 19.59], [-1.23, 8.91, 20.56], [-3.69, 6.15, 22.43], [-1.23, 7.81, 23.4], [-4.92, 8.97, 24.08], [-2.46, 8.97, 24.08], [-3.69, 10.13, 24.76], [-1.23, 11.79, 25.74], [-3.61, 8.99, 27.49], [-1.1, 10.73, 28.51], [-4.76, 5.79, 29.38], [-2.21, 6.03, 29.49], [-3.61, 6.91, 30.29], [-1.34, 8.97, 30.87], [-3.68, 15.29, 6.93], [-6.16, 10.94, 7.93], [-4.93, 12.13, 8.53], [-2.46, 12.14, 8.53], [-3.7, 13.33, 9.15], [-6.15, 9.0, 10.21], [-3.69, 12.24, 12.07], [-6.15, 7.97, 13.05], [-4.92, 15.06, 13.73], [-7.37, 9.13, 13.73], [-3.69, 16.22, 14.41], [-1.23, 11.95, 15.38], [-3.69, 15.12, 17.25], [-6.15, 10.86, 18.22], [-4.92, 12.01, 18.9], [-2.46, 12.01, 18.9], [-3.69, 13.17, 19.59], [-6.15, 8.91, 20.56], [-3.69, 12.08, 22.43], [-6.15, 7.81, 23.4], [-4.92, 14.9, 24.08], [-7.37, 8.97, 24.08], [-3.69, 16.06, 24.76], [-6.15, 11.79, 25.74], [-3.55, 14.93, 27.4], [-6.2, 10.6, 28.56], [-4.92, 11.48, 29.51], [-2.41, 11.66, 29.35], [-3.66, 12.51, 30.39], [-6.16, 8.53, 30.51], [1.23, 3.44, 6.93], [3.68, 5.01, 7.93], [-0.01, 0.28, 8.53], [-7.38, 12.14, 8.53], [1.22, 1.48, 9.15], [-6.15, 14.92, 10.21], [-8.6, 12.24, 12.07], [-6.15, 13.9, 13.05], [0.0, 3.21, 13.73], [2.46, 3.21, 13.73], [1.23, 4.36, 14.41], [-6.15, 11.95, 15.38], [1.23, 3.27, 17.25], [3.69, 4.93, 18.22], [0.0, 0.16, 18.9], [-7.37, 12.01, 18.9], [-8.6, 13.17, 19.59], [-6.15, 14.83, 20.56], [-8.6, 12.08, 22.43], [-6.15, 13.74, 23.4], [0.0, 3.04, 24.08], [2.46, 3.04, 24.08], [1.23, 4.2, 24.76], [3.69, 5.86, 25.74], [1.26, 3.45, 27.57], [3.16, 5.09, 28.9], [4.69, 5.76, 29.49], [-7.49, 11.5, 29.49], [-8.69, 12.58, 30.36], [-6.09, 14.35, 30.19], [1.23, 9.37, 6.93], [-1.24, 5.01, 7.93], [-0.01, 6.2, 8.53], [2.45, 6.21, 8.53], [1.22, 7.4, 9.15], [-1.23, 3.07, 10.21], [1.23, 6.31, 12.07], [-1.23, 2.05, 13.05], [0.0, 9.13, 13.73], [-2.46, 3.21, 13.73], [1.23, 10.29, 14.41], [3.69, 6.03, 15.38], [1.23, 9.19, 17.25], [-1.23, 4.93, 18.22], [0.0, 6.09, 18.9], [2.46, 6.09, 18.9], [1.23, 7.25, 19.59], [-1.23, 2.98, 20.56], [1.23, 6.15, 22.43], [-1.23, 1.88, 23.4], [0.0, 8.97, 24.08], [-2.46, 3.04, 24.08], [1.23, 10.13, 24.76], [-1.23, 5.86, 25.74], [0.99, 8.98, 27.4], [-0.78, 5.29, 28.64], [0.26, 6.12, 29.87], [2.59, 5.31, 30.93], [0.92, 7.14, 31.25], [-1.31, 2.76, 30.09], [0.18, 2.46, 46.83], [-9.34, 11.72, 44.99], [0.19, 2.47, 43.0], [-9.35, 11.73, 40.98], [0.18, 2.47, 39.09], [-9.08, 11.76, 36.78], [-0.1, 2.44, 34.79], [-9.28, 11.9, 32.48], [2.64, 5.42, 46.83], [-6.89, 14.69, 44.99], [2.64, 5.44, 43.0], [-6.89, 14.7, 40.98], [2.64, 5.44, 39.09], [-6.81, 14.73, 37.21], [2.92, 5.66, 35.27], [2.6, 3.33, 33.36], [-0.44, 7.65, 46.83], [-0.13, 5.06, 44.99], [-0.43, 7.66, 43.0], [-0.13, 5.07, 40.98], [-0.44, 7.66, 39.09], [0.11, 5.01, 36.96], [-0.82, 7.33, 34.95], [-0.01, 5.28, 32.75], [-2.89, 4.68, 46.83], [2.33, 8.02, 44.99], [-2.89, 4.7, 43.0], [2.33, 8.03, 40.98], [-2.89, 4.7, 39.09], [2.28, 8.13, 37.15], [-2.48, 4.63, 34.98], [2.06, 7.81, 33.1], [-3.51, 9.87, 46.83], [-3.2, 7.28, 44.99], [-3.5, 9.88, 43.0], [-3.2, 7.29, 40.98], [-3.51, 9.88, 39.09], [-3.34, 7.13, 36.96], [-3.62, 9.55, 34.71], [-3.56, 6.64, 32.64], [-1.05, 12.83, 46.83], [-0.74, 10.24, 44.99], [-1.04, 12.84, 43.0], [-0.74, 10.25, 40.98], [-1.05, 12.84, 39.09], [-0.93, 10.15, 37.18], [-1.1, 13.06, 35.01], [-0.64, 10.21, 34.12], [-6.58, 12.09, 46.83], [-6.27, 9.5, 44.99], [-6.57, 12.1, 43.0], [-6.27, 9.51, 40.98], [-6.58, 12.1, 39.09], [-6.3, 9.55, 37.2], [-6.44, 12.52, 34.83], [-6.51, 9.78, 33.59], [-4.12, 15.05, 46.83], [-3.81, 12.46, 44.99], [-4.11, 15.07, 43.0], [-3.82, 12.47, 40.98], [-4.12, 15.07, 39.09], [-3.79, 12.38, 36.77], [-4.38, 15.02, 34.76], [-3.71, 12.32, 32.7]], "relaxed_positions_A": [[-3.68, 9.37, 6.93], [-1.24, 10.94, 7.93], [-4.93, 6.2, 8.53], [-2.46, 6.21, 8.53], [-3.7, 7.4, 9.15], [-1.23, 9.0, 10.21], [-3.69, 6.31, 12.07], [-1.23, 7.97, 13.05], [-4.92, 9.13, 13.73], [-2.46, 9.13, 13.73], [-3.69, 10.29, 14.41], [-1.23, 6.03, 15.38], [-3.69, 9.19, 17.25], [-1.23, 10.86, 18.22], [-4.92, 6.09, 18.9], [-2.46, 6.09, 18.9], [-3.69, 7.25, 19.59], [-1.23, 8.91, 20.56], [-3.69, 6.15, 22.43], [-1.23, 7.81, 23.4], [-4.92, 8.97, 24.08], [-2.46, 8.97, 24.08], [-3.69, 10.13, 24.76], [-1.23, 11.79, 25.74], [-3.66, 9.05, 27.55], [-1.09, 10.77, 28.56], [-4.73, 5.82, 29.43], [-2.16, 5.94, 29.5], [-3.53, 6.93, 30.28], [-1.1, 8.79, 30.68], [-3.68, 15.29, 6.93], [-6.16, 10.94, 7.93], [-4.93, 12.13, 8.53], [-2.46, 12.14, 8.53], [-3.7, 13.33, 9.15], [-6.15, 9.0, 10.21], [-3.69, 12.24, 12.07], [-6.15, 7.97, 13.05], [-4.92, 15.06, 13.73], [-7.37, 9.13, 13.73], [-3.69, 16.22, 14.41], [-1.23, 11.95, 15.38], [-3.69, 15.12, 17.25], [-6.15, 10.86, 18.22], [-4.92, 12.01, 18.9], [-2.46, 12.01, 18.9], [-3.69, 13.17, 19.59], [-6.15, 8.91, 20.56], [-3.69, 12.08, 22.43], [-6.15, 7.81, 23.4], [-4.92, 14.9, 24.08], [-7.37, 8.97, 24.08], [-3.69, 16.06, 24.76], [-6.15, 11.79, 25.74], [-3.69, 14.89, 27.43], [-6.2, 10.78, 28.55], [-4.92, 11.57, 29.57], [-2.39, 11.61, 29.52], [-3.65, 12.48, 30.54], [-6.25, 8.56, 30.32], [1.23, 3.44, 6.93], [3.68, 5.01, 7.93], [-0.01, 0.28, 8.53], [-7.38, 12.14, 8.53], [1.22, 1.48, 9.15], [-6.15, 14.92, 10.21], [-8.6, 12.24, 12.07], [-6.15, 13.9, 13.05], [0.0, 3.21, 13.73], [2.46, 3.21, 13.73], [1.23, 4.36, 14.41], [-6.15, 11.95, 15.38], [1.23, 3.27, 17.25], [3.69, 4.93, 18.22], [0.0, 0.16, 18.9], [-7.37, 12.01, 18.9], [-8.6, 13.17, 19.59], [-6.15, 14.83, 20.56], [-8.6, 12.08, 22.43], [-6.15, 13.74, 23.4], [0.0, 3.04, 24.08], [2.46, 3.04, 24.08], [1.23, 4.2, 24.76], [3.69, 5.86, 25.74], [1.36, 3.4, 27.56], [3.84, 4.43, 28.23], [4.69, 5.44, 29.41], [-7.54, 11.54, 29.52], [-8.89, 12.39, 30.45], [-6.24, 14.34, 30.27], [1.23, 9.37, 6.93], [-1.24, 5.01, 7.93], [-0.01, 6.2, 8.53], [2.45, 6.21, 8.53], [1.22, 7.4, 9.15], [-1.23, 3.07, 10.21], [1.23, 6.31, 12.07], [-1.23, 2.05, 13.05], [0.0, 9.13, 13.73], [-2.46, 3.21, 13.73], [1.23, 10.29, 14.41], [3.69, 6.03, 15.38], [1.23, 9.19, 17.25], [-1.23, 4.93, 18.22], [0.0, 6.09, 18.9], [2.46, 6.09, 18.9], [1.23, 7.25, 19.59], [-1.23, 2.98, 20.56], [1.23, 6.15, 22.43], [-1.23, 1.88, 23.4], [0.0, 8.97, 24.08], [-2.46, 3.04, 24.08], [1.23, 10.13, 24.76], [-1.23, 5.86, 25.74], [0.92, 9.02, 27.4], [-0.71, 5.18, 28.71], [0.31, 5.85, 30.05], [2.69, 5.36, 31.71], [1.09, 6.7, 31.49], [-1.31, 2.52, 30.02], [0.16, 2.43, 46.52], [-9.36, 11.69, 44.68], [0.17, 2.44, 42.69], [-9.36, 11.7, 40.68], [0.16, 2.44, 38.79], [-9.26, 11.79, 36.71], [-0.11, 2.41, 34.71], [-9.32, 11.8, 32.59], [2.62, 5.39, 46.52], [-6.9, 14.66, 44.68], [2.63, 5.41, 42.69], [-6.91, 14.67, 40.68], [2.62, 5.41, 38.79], [-6.78, 14.72, 36.99], [2.75, 5.59, 35.18], [2.76, 3.06, 33.53], [-0.45, 7.62, 46.52], [-0.14, 5.03, 44.68], [-0.44, 7.63, 42.69], [-0.15, 5.04, 40.68], [-0.45, 7.63, 38.79], [-0.01, 4.98, 36.84], [-0.88, 7.39, 34.85], [-0.06, 5.14, 32.95], [-2.91, 4.65, 46.52], [2.31, 7.99, 44.68], [-2.9, 4.67, 42.69], [2.31, 8.0, 40.68], [-2.91, 4.67, 38.79], [2.26, 8.13, 36.97], [-2.57, 4.7, 34.92], [2.02, 7.92, 33.23], [-3.53, 9.84, 46.52], [-3.22, 7.25, 44.68], [-3.52, 9.85, 42.69], [-3.22, 7.26, 40.68], [-3.53, 9.85, 38.79], [-3.38, 7.15, 36.83], [-3.47, 9.57, 34.61], [-3.54, 6.75, 32.57], [-1.07, 12.8, 46.52], [-0.76, 10.21, 44.68], [-1.06, 12.81, 42.69], [-0.76, 10.22, 40.68], [-1.07, 12.82, 38.79], [-0.9, 10.1, 37.0], [-1.15, 12.91, 34.98], [-0.59, 10.2, 33.82], [-6.6, 12.06, 46.52], [-6.29, 9.47, 44.68], [-6.59, 12.07, 42.69], [-6.29, 9.48, 40.68], [-6.6, 12.07, 38.79], [-6.32, 9.51, 36.98], [-6.44, 12.23, 34.94], [-6.33, 9.6, 33.52], [-4.14, 15.02, 46.52], [-3.83, 12.43, 44.68], [-4.13, 15.04, 42.69], [-3.83, 12.44, 40.68], [-4.14, 15.04, 38.79], [-3.77, 12.36, 36.75], [-4.19, 15.0, 34.69], [-3.74, 12.3, 32.81]], "largest_force_eV_per_A": 0.07}, "notes_on_the_results": {"warnings": ["The Fermi level has reached r²SCAN's own conduction band, whose carriers hold it back, so the barriers are less sure. The edges are read just behind the relaxed atoms.", "The joined cell has rearranged, moving an atom of Cu in CsCuO by 2.5 Å, and another search could end elsewhere.", "The crystals have begun to react or mix, and the values include that. These atoms have lost at least half of their shortest bonds to their own crystal, and are bonded to the other: 1 Cu of CsCuO (from O to Nd).", "The calculated cell of CsCuO differs in shape from its measured one by over 5%, so the fit and the strains may not be the real crystal's."]}, "run_times": ["structure search with the learned potential PET-MAD and D3 (184 atoms): 284 s on 16 vCPUs (AMD EPYC).", "r²SCAN+rVV10 potentials and edges of a bulk crystal in our DFT code (6 atoms): 5 s on 16 vCPUs (AMD EPYC).", "HSE06 band edges of a bulk crystal in our DFT code (6 atoms): 8 s on 16 vCPUs (AMD EPYC).", "r²SCAN+rVV10 relaxation of a slab in our DFT code, 2 runs (120 to 184 atoms): 208 to 3,284 s each on 16 vCPUs (AMD EPYC, Intel Xeon).", "r²SCAN+rVV10 single point of a slab in our DFT code (184 atoms): 360 s on 60 vCPUs (Intel Xeon).", "r²SCAN+rVV10 single point of a slab in our DFT code (120 atoms): 161 s on 16 vCPUs (Intel Xeon).", "r²SCAN+rVV10 relaxation of a slab in our DFT code, 3 runs (64 to 184 atoms): 814 to 16,923 s each on 16 vCPUs (Intel Xeon).", "r²SCAN+rVV10 single point of a slab in our DFT code, 2 runs (64 atoms): 200 to 254 s each on 16 vCPUs (AMD EPYC).", "r²SCAN+rVV10 single point of a slab in our DFT code (184 atoms): 3,846 s on 60 vCPUs (Intel Xeon)."]}